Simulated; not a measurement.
{"formula": "Ba5(BO3)3Cl", "space_group": "C222_1", "property": "second-order optical susceptibility", "method": {"name": "r²SCAN perturbation theory to third order, for the electrons at low frequency with the ions held", "program": "The DFT code, with our own scripts for the figures over directions", "known_error": "In our tests on 17 crystals with gaps over 1.5 eV in r²SCAN, a main entry was typically 15% from the one measured with infrared light and at worst 3 times it, in NaNO₂, and small entries were far rougher."}, "notes": ["The response has local fields but no excitons, and keeps r²SCAN's own gap, which is about 4.3 eV on its k-mesh, though a mesh can miss the band edges.", "d is half of χ⁽²⁾, in Voigt's notation with x, y and z along a, b and c. Symmetry, and Kleinman's at low frequency, gives the entries that aren't listed, and all change sign in the inverted crystal.", "A powder's d is Kurtz and Perry's root mean square over orientations, which ignores phase matching. The largest d is a size, without its sign.", "Miller's ratio is the powder's d over the cube of the mean linear susceptibility.", "The remaining notes are on the crystal's structure and ground state.", "The gap in r²SCAN is typically 20 to 30% too narrow, by our tests."], "values": {"powder_d_pm_per_V": 0.49, "largest_d_with_pump_and_harmonic_polarised_alike_pm_per_V": 0.67, "light_polarised_for_that_d": "at θ = 55° from z and φ = 45° from x", "d_pm_per_V": {"d14": -0.58}, "refractive_indices_for_light_polarised": {"along a": 1.773, "along b": 1.758, "along c": 1.746}, "miller_ratio_pm_per_V": 0.054}, "structure": {"cell": {"a": 10.491, "b": 14.918, "c": 7.914}, "sites": [["Ba", "4a", 0.2392, 0, 0], ["Ba", "4b", 0, 0.3631, 0.25], ["Ba", "4b", 0, 0.6411, 0.25], ["Ba", "8c", 0.1349, 0.1297, 0.5575], ["B", "4a", 0.6267, 0, 0], ["B", "8c", 0.1945, 0.2095, 0.9692], ["O", "4a", 0.4938, 0, 0], ["O", "8c", 0.1208, 0.1492, 0.8804], ["O", "8c", 0.1433, 0.2917, 0.0142], ["O", "8c", 0.1796, 0.3117, 0.5098], ["O", "8c", 0.1901, 0.4992, 0.8471], ["Cl", "4b", 0, 0.0471, 0.25]], "relaxed_in": "r²SCAN", "starting_structure": "a calculated one from the Materials Project"}, "ground_state": {"method": "r²SCAN", "program": "dft", "energy_above_hull_meV_per_atom": 0, "magnetic_order": "none"}, "run_times": {"this_property": ["r²SCAN DFPT Raman tensors and χ⁽²⁾ with their ground state (36 atoms, 2×2×2 k-mesh, 3×3×3 k-mesh for the density and further k-points of its own for the field's response): 5.0 min on 16 vCPUs (Intel Xeon)."]}}